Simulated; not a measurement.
{"reaction": "Cu(C5Me5)2 → Cu(C5Me5) + C5Me5", "what": "Loss of C5Me5 from bis(pentamethylcyclopentadienyl)copper as a radical, in the gas", "ligands": {"C5Me5": "pentamethylcyclopentadienyl"}, "about": "Each species is calculated as one uncharged molecule in vacuum, in its lowest form found, whatever its form in a real solid, liquid or vapour. Molecules are chosen to fill series, and some have never been made.", "series": ["Loss of C5Me5 from M(C5Me5)2 as a radical, in the gas", "Loss of X from CuX2 as a radical, in the gas"], "method": {"program": "The DFT code, in Gaussian basis sets, with all electrons and scalar relativity (X2C).", "structures": "Shapes, conformers and spins were searched with the learned potential OrbMol-v2. The lowest few of each spin were then relaxed in PBE0-D3(BJ), which also gave the harmonic vibrations. That used x2c-TZVPPall on C and H, and the energies' basis on other atoms.", "energies": "Single points on those structures, each with a search for lower electronic states, in x2c-TZVPPall (quadruple zeta from K on) with added diffuse functions, and with no counterpoise correction. Open shells are unrestricted, and so is a singlet where that lowers it. Each species has the spin that is lowest in ωB97M-V, which is the main method. ωB97M(2) is a double hybrid. Its second-order term can fail badly for a partly filled d shell, above all in the first row.", "thermal_terms": "An ideal gas at 1 bar, of rigid rotors with PBE0-D3(BJ)'s unscaled harmonic vibrations. The entropy of modes under about 100 cm⁻¹ is damped by Grimme's formula. Only one conformer counts, so entropies and free energies of floppy molecules are rough. All the methods share these terms, and the spin–orbit shift.", "charges_and_bond_orders": "Intrinsic charges and spin populations come from the DFT code's own form of intrinsic atomic orbitals, and bond orders are Wiberg–Mayer indices in similar orbitals.", "spin_orbit_coupling": "Only degenerate radicals' first-order lowering is counted, from their PBE0 orbitals, or for a free atom from the DFT code's built-in PBE atom."}, "check_against_measurements": "This reaction counts as unchecked, as the check had too few cases like it. On 30 measured transition metals' bond enthalpies (nearly all to F, Cl or methyl, and none of them to Zr or Hf), ωB97M-V is off by a mean of 18 kJ/mol (4.8%), and passes the marks that were set beforehand.", "check_of_the_search": "Of 139 random reactions that were searched again, with 2.5 times the effort and other random starts, 0 of 263 species and 2 of 32 saddles came out over 4 kJ/mol lower. The largest fall in a barrier was 41 kJ/mol (13%). The reaction enthalpies moved by a mean of 0.1 kJ/mol (0.04%). That leaves out 1 whose repeat hadn't ended.", "doubts": ["Some of these results are doubtful; see the notes after them."], "products_less_reactants": {"enthalpy_at_298_K_kJ_per_mol": {"ωB97M-V": 201.9, "PBE0-D3(BJ)": 221.6, "r²SCAN-D4": 255.9, "ωB97M(2)": 237.6}, "agreement": "The 4 values agree on its sign. They span 54 kJ/mol, or 27% of ωB97M-V's.", "its_parts_kJ_per_mol": {"ωB97M-V electronic energy": 211.0, "spin–orbit shift": 0.0, "PBE0-D3(BJ) zero-point energy": -8.3, "heating to 298 K": -0.8}, "PBE0-D3(BJ)_entropy_at_298_K_J_per_mol_K": 166, "ωB97M-V_Gibbs_energy_at_1_bar_kJ_per_mol": {"298 K": 152, "500 K": 114, "700 K": 76}, "D3(BJ)_dispersion's_part_of_PBE0's_value_kJ_per_mol": 42.5}, "the_broken_bond_in_PBE0-D3(BJ)": {"ligand": "C5Me5", "binds": "by 2 of its 5 possible donor atoms", "distances_Å": {"Cu–C": [2.037, 2.037, 2.621, 2.636, 2.94]}, "sum_of_those_bonds'_orders": 0.68, "ligand's_intrinsic_charge_e": -0.41, "ligand's_Bader_charge_e": -0.27, "electronic_energy_to_part_the_unrelaxed_fragments_kJ_per_mol": 265, "their_relaxation_afterwards_kJ_per_mol": {"the rest": -7, "the ligand": -27}}, "ceilings_on_the_rate": {"method": "A rough ceiling, as no path was searched: the equilibrium constant, times the rate at which the two products would rejoin if every collision of hard spheres 5 Å across did so, and at most kT/h. A barrier to rejoining, a change of spin or the need to line up makes the real rate lower, perhaps by powers of ten. It's the forward rate alone, in the high-pressure limit, so a small molecule at a reactor's pressure can be far slower, and a surface far faster. The rates aren't checked against measurements, and an error of 10 kJ/mol changes one 8-fold at 300 °C. The methods share their entropies, whose error can be tenfold too, and isn't in the spread.", "200 °C": {"log10_of_the_rate_per_s": {"ωB97M-V": -3.6, "PBE0-D3(BJ)": -5.7, "r²SCAN-D4": -9.5, "ωB97M(2)": -7.5}, "spread_across_methods_in_powers_of_ten": 6.0, "in_ωB97M-V": {"set_by": "the products' parting", "ΔH_kJ_per_mol": 200, "log10_of_the_prefactor_of_exp(−ΔH/RT)_per_s": 18.5}}, "300 °C": {"log10_of_the_rate_per_s": {"ωB97M-V": 0.4, "PBE0-D3(BJ)": -1.4, "r²SCAN-D4": -4.5, "ωB97M(2)": -2.8}, "spread_across_methods_in_powers_of_ten": 4.9, "in_ωB97M-V": {"set_by": "the products' parting", "ΔH_kJ_per_mol": 199, "log10_of_the_prefactor_of_exp(−ΔH/RT)_per_s": 18.5}}, "400 °C": {"log10_of_the_rate_per_s": {"ωB97M-V": 3.2, "PBE0-D3(BJ)": 1.7, "r²SCAN-D4": -1.0, "ωB97M(2)": 0.5}, "spread_across_methods_in_powers_of_ten": 4.2, "in_ωB97M-V": {"set_by": "the products' parting", "ΔH_kJ_per_mol": 197, "log10_of_the_prefactor_of_exp(−ΔH/RT)_per_s": 18.6}}}, "species": [{"species": "Cu(C5Me5)2", "name": "bis(pentamethylcyclopentadienyl)copper", "formula": "C20H30Cu", "spin": "doublet", "⟨S²⟩_in_ωB97M-V": 0.777, "starts_relaxed": {"by the learned potential": 32, "by DFT, until clearly higher": 2}, "in_PBE0-D3(BJ)": {"bonds_to_the_centre": [{"ligand": "C5Me5", "count": 1, "binds": "by 2 of its 5 possible donor atoms", "distances_Å": {"Cu–C": [2.037, 2.037, 2.621, 2.636, 2.94]}, "sum_of_those_bonds'_orders": 0.68, "ligand's_intrinsic_charge_e": -0.41}, {"ligand": "C5Me5", "count": 1, "binds": "by 5 of its 5 possible donor atoms", "distances_Å": {"Cu–C": [2.169, 2.173, 2.194, 2.206, 2.209]}, "sum_of_those_bonds'_orders": 0.55, "ligand's_intrinsic_charge_e": -0.62}], "angles_degrees": {"C5Me5–Cu–C5Me5": [177]}, "centre's_charge_e": {"intrinsic": 1.03, "Bader": 0.65}, "centre's_intrinsic_spin_population": 0.26, "dipole_moment_D": 0.26, "highest_filled_level_eV": -4.71, "orbital_gap_eV": 2.45, "zero_point_energy_kJ_per_mol": 1157.7, "entropy_at_298_K_J_per_mol_K": 740, "strongest_harmonic_infrared_bands_[cm⁻¹,km/mol]": [[1182, 117], [1371, 159], [3026, 352], [3031, 167], [3125, 135]], "atoms_Å": "Cu 0.000 0.000 0.000; C 0.211 3.656 -0.169; C 0.801 2.451 0.469; C 0.786 2.151 1.844; C 0.096 2.970 2.882; C 1.415 0.915 2.027; C 1.609 0.175 3.300; C 1.852 0.415 0.739; C 2.880 -0.657 0.567; C 1.471 1.388 -0.239; C 2.020 1.510 -1.625; H -0.623 4.052 0.414; H -0.153 3.439 -1.176; H 0.948 4.461 -0.264; H -0.961 3.124 2.641; H 0.138 2.494 3.862; H 0.544 3.962 2.986; H 1.008 0.586 4.110; H 1.345 -0.881 3.189; H 2.656 0.202 3.622; H 2.923 -1.012 -0.464; H 2.671 -1.521 1.201; H 3.879 -0.294 0.831; H 1.299 1.965 -2.307; H 2.920 2.135 -1.640; H 2.290 0.537 -2.037; C -0.636 -2.532 -2.018; C -1.153 -1.580 -0.994; C -1.160 -1.785 0.415; C -0.659 -2.994 1.126; C -1.833 -0.674 1.033; C -2.110 -0.529 2.489; C -2.194 0.228 0.016; C -2.939 1.507 0.186; C -1.754 -0.320 -1.242; C -1.993 0.297 -2.577; H 0.202 -3.118 -1.637; H -1.407 -3.241 -2.336; H -0.290 -2.011 -2.913; H -0.300 -2.751 2.128; H -1.447 -3.746 1.241; H 0.162 -3.467 0.585; H -2.168 0.520 2.782; H -1.330 -0.992 3.095; H -3.058 -0.999 2.769; H -4.014 1.369 0.034; H -2.608 2.265 -0.526; H -2.803 1.918 1.187; H -2.984 0.038 -2.966; H -1.259 -0.036 -3.312; H -1.944 1.387 -2.530"}}, {"species": "Cu(C5Me5)", "name": "(pentamethylcyclopentadienyl)copper", "formula": "C10H15Cu", "spin": "singlet", "spins_tried": ["singlet", "triplet"], "starts_relaxed": {"by the learned potential": 30, "by DFT, until clearly higher": 2}, "in_PBE0-D3(BJ)": {"bonds_to_the_centre": [{"ligand": "C5Me5", "count": 1, "binds": "by 5 of its 5 possible donor atoms", "distances_Å": {"Cu–C": [2.146, 2.146, 2.148, 2.149, 2.15]}, "sum_of_those_bonds'_orders": 0.63, "ligand's_intrinsic_charge_e": -0.88}], "centre's_charge_e": {"intrinsic": 0.89, "Bader": 0.51}, "dipole_moment_D": 1.75, "highest_filled_level_eV": -4.95, "orbital_gap_eV": 2.93, "zero_point_energy_kJ_per_mol": 578.9, "entropy_at_298_K_J_per_mol_K": 466, "strongest_harmonic_infrared_bands_[cm⁻¹,km/mol]": [[1038, 37], [1464, 48], [3023, 307], [3089, 72], [3122, 102]], "atoms_Å": "Cu 0.000 0.000 0.000; C 1.976 -2.572 0.689; C 1.791 -1.163 0.234; C 1.680 -0.730 -1.127; C 1.731 -1.611 -2.330; C 1.682 0.702 -1.137; C 1.735 1.565 -2.353; C 1.797 1.155 0.217; C 1.989 2.569 0.650; C 1.864 0.002 1.064; C 2.139 0.012 2.531; H 3.035 -2.854 0.694; H 1.599 -2.723 1.702; H 1.460 -3.279 0.038; H 2.763 -1.788 -2.652; H 1.202 -1.172 -3.177; H 1.285 -2.588 -2.136; H 1.203 1.115 -3.193; H 1.292 2.546 -2.173; H 2.767 1.734 -2.679; H 1.476 3.269 -0.011; H 1.614 2.738 1.661; H 3.049 2.846 0.651; H 1.718 -0.863 3.028; H 3.216 0.011 2.735; H 1.722 0.897 3.015"}}, {"species": "C5Me5", "name": "pentamethylcyclopentadienyl radical", "formula": "C10H15", "smiles": "C[C]1C(C)=C(C)C(C)=C1C", "spin": "doublet", "⟨S²⟩_in_ωB97M-V": 0.767}], "notes_on_the_results": {"doubts": ["Without the double hybrid the functionals' values of the reaction energy still span 54 kJ/mol, and no CCSD(T) decides between them."]}, "run_times": ["search over shapes, conformers and spins, with the learned potential OrbMol-v2, 3 runs (25 to 51 atoms): 55 to 606 s each on 4 vCPUs (AMD EPYC).", "PBE0-D3(BJ) relaxations and vibrations, in the DFT code (51 atoms): 1,894 s on 32 vCPUs (Intel Xeon).", "single points in four functionals, with PBE0's charges and bond orders, in the DFT code (51 atoms): 595 s on 32 vCPUs (Intel Xeon).", "PBE0-D3(BJ) relaxations and vibrations, in the DFT code (26 atoms): 426 s on 16 vCPUs (AMD EPYC).", "single points in four functionals, with PBE0's charges and bond orders, in the DFT code (26 atoms): 678 s on 16 vCPUs (AMD EPYC).", "PBE0-D3(BJ) relaxations and vibrations, in the DFT code (25 atoms): 180 s on 8 vCPUs (AMD EPYC).", "single points in four functionals, with PBE0's charges and bond orders, in the DFT code (25 atoms): 133 s on 8 vCPUs (AMD EPYC).", "PBE0-D3(BJ) single points of the two unrelaxed fragments, in the DFT code (26 atoms): 75 s on 16 vCPUs (Intel Xeon)."]}